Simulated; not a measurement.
{"formula": "MgP2", "space_group": "P4_32_12", "property": "surface energy and band edges", "of": {"face": "(1 0 0)", "termination": "2 P, with Mg at 0.56 Å beneath it as cut"}, "method": {"name": "r²SCAN on a slab, with HSE06 for the band edges that are marked so", "program": "dft", "known_error": "In our tests on ten faces, ionisation energies were on average 0.4 eV off in HSE06 and 0.8 in r²SCAN, and up to 1.1 and 1.7 too low (MgO), and seven faces' affinities 0.3 and 0.4 eV off on average, and up to 0.9 and 1.2; the surface energy is untested."}, "notes": ["The band edges given are the crystal's own.", "Broken P–P bonds may be left dangling, and a face that rebonds can have a far lower energy and other band edges.", "The surface stress is rough: in our test on one face of a metal, it went from 0.8 to 1.9 N/m with the mesh and the thickness.", "The cut breaks 9.6 Mg–P (2.56 to 2.60 Å) and 1.9 P–P (2.22 Å) bonds per nm², for the two new faces together.", "The slab is bare and stoichiometric. A learned potential (PET-OMat) chose its cut and starting positions, from which r²SCAN relaxed it, with its middle held. A reconstruction may have been missed.", "The remaining notes are on the crystal's structure and ground state.", "The gap in r²SCAN is typically 20 to 30% too narrow, by our tests."], "caution": "Some of these results are doubtful; see the notes after them.", "structure": {"cell": {"a": 5.31, "c": 19.639}, "sites": [["Mg", "8b", 0.1256, 0.3535, 0.1991], ["P", "8b", 0.0191, 0.0225, 0.6272], ["P", "8b", 0.196, 0.7199, 0.436]], "relaxed_in": "r²SCAN", "starting_structure": "a guess, made by putting other elements into another crystal's structure, and relaxing or resizing it with learned potentials", "slab": {"atoms": 72, "thickness_A": 15.9, "surface_cell": {"a": 5.31, "b": 19.64, "gamma": 90.0}}}, "values": {"surface_energy_J_per_m2": 1.03, "ionisation_energy_eV": 5.49, "electron_affinity_eV": 3.83, "ionisation_energy_hse06_eV": 5.79, "electron_affinity_hse06_eV": 3.63, "work_function_eV": 4.31, "gap_at_face_eV": 0.0, "tensile_surface_stress_averaged_over_directions_N_per_m": 0.4, "outer_atoms_move_out_from_slab_middle_A": {"P": {"least": -0.64, "greatest": 0.06}}}, "ground_state": {"method": "r²SCAN", "program": "dft", "energy_above_hull_meV_per_atom": 60, "magnetic_order": "none"}, "notes_on_the_results": {"notes": ["Relaxing moves Mg atoms by up to 1.6 Å, so the values are of a face that has rearranged, and may no longer end as it was cut.", "The face has states of its own at the Fermi level. Moments or a larger reconstruction could open a gap and lower the energy.", "HSE06 was run on a mesh that is coarse for a slab with no gap, so its band edges are less sure.", "Another cut of this face gives 0.93 J/m²."]}, "run_times": {"this_property": ["The learned potential PET-OMat, first guess at the structure, which DFT may not use (24 atoms): 13 s on 4 vCPUs (AMD EPYC).", "The learned potential PET-OMat, screening and relaxations of candidate slabs, 4 runs: from 2.1 min (at most 128 atoms, 1 face) to 11 min (at most 128 atoms, 13 faces) on 16 vCPUs (AMD EPYC), summing to 20 min.", "r²SCAN relaxation in a fixed cell, 13 runs (cell with vacuum): from 13 s (24 atoms, 16 k-points, 5 steps) to 2.2 min (72 atoms, 10 k-points, 13 steps) on 16 vCPUs (AMD EPYC), summing to 13 min.", "r²SCAN single point, 5 runs (24 atoms): from 20 s (9 k-points, cell with vacuum) to 49 s (84 k-points) on 4 vCPUs (AMD EPYC), summing to 2.6 min.", "r²SCAN single point, 15 runs: from 15 s (48 atoms, 8 k-points, cell with vacuum) to 2.0 min (72 atoms, 33 k-points, cell with vacuum) on 16 vCPUs (AMD EPYC), summing to 13 min.", "r²SCAN single point with band energies, 3 runs (cell with vacuum): from 59 s (48 atoms, 16 k-points, bands at 24 k-points) to 3.0 min (72 atoms, 33 k-points, bands at 13 k-points) on 16 vCPUs (AMD EPYC), summing to 6.1 min.", "r²SCAN single point with band energies, 2 runs (24 atoms, bands at 1 k-point): 13 s (16 k-points) and 15 s (18 k-points) on 4 vCPUs (AMD EPYC).", "HSE06 single point with band energies (24 atoms, 18 k-points, bands at 3 k-points): 46 s on 16 vCPUs (AMD EPYC).", "HSE06 single point, 5 runs (cell with vacuum): from 28 s (24 atoms, 9 k-points) to 5.5 min (48 atoms, 8 k-points) on 16 vCPUs (AMD EPYC), summing to 15 min.", "Together these used 18 vCPU-hours.", "These runs were for 5 cuts of its faces together."]}}